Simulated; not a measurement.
{"fragment": "MoH2Cp2", "formula": "MoC10H12", "covered_by": "NH*, 18 in the cell, or 10.8 a nm²", "abbreviations": {"Cp": "cyclopentadienyl, C5H5"}, "face": "Mo(321)", "about": "Part of a network of reactions for the thermal atomic layer deposition of Mo on itself. The slab was cut from the crystal at rev-vdW-DF2's lattice (a = 3.149 Å), and is 8.2 Å thick, with its lowest 45% of atoms held. It has narrow (110) terraces, between close-packed steps. In rev-vdW-DF2's tests of this slab with Cl, CO and an adatom, a finer k-mesh than the energies' moved an energy of adsorption by up to 0.02 eV (0.9%), a wider cell (where the site was the same) by 0.010 eV (0.5%), and more held layers by 0.007 eV (0.4%), where the percentages are of those energies' mean size.", "method": "Plane-wave PAW DFT in our DFT code. rev-vdW-DF2 made the structures and vibrations, from starts that learned potentials proposed, and r²SCAN+rVV10, optB88-vdW and RPBE are single points on those structures. optB88-vdW is close kin to rev-vdW-DF2, so their agreement shows little. RPBE has no dispersion, so it binds large fragments too weakly, to the slab and to each other. A star marks what is adsorbed. Energies are electronic, with no zero-point energy unless they say so. PET-MAD ran with D3 dispersion. The slab is Mo99, with its lowest 45 atoms held, in a cell of 1.67 nm² by 30 Å, with a dipole correction. Its k-mesh is 2×2 shifted for structures and 2×2 shifted for energies, which are extrapolated from a Gaussian smearing of 0.2 eV. Each energy had a search for lower electronic states. rev-vdW-DF2's also tested for a magnet, and the other methods have spin only where it found one. In a bond or a structure the slab's atoms are marked (s) and the layer's (l), and z is from the slab's highest atom under the layer alone. Atoms count as bonded within 1.22 times the sum of their covalent radii plus 0.1 Å, and hollows of different stacking aren't told apart. Wavenumbers are with the slab held still, so by the reduced mass the stretch of a bond to one of its atoms is too low, by up to about half where that atom is much the lighter. The layer is held still too, so the stretch of a heavy atom's bond to one of its light atoms can be several times too low. The layer's copies are spectators, and whatever the equation names is added to them. Every structure has that same count, which stay whole on the slab but are arranged anew, and its energy is taken against the layer alone, as its own search arranged it, which needn't be the lowest way. What is added can squeeze the spectators into the rest of a small cell, which can cost more than on a wide face at this coverage. Only a metal atom that is added, bare or in a complex, may bond to spectators, and not if one of its ligands is their like. Any other bond to one counts as another species, and so as another step. Whether such a layer would form, or last at a process's temperature, isn't tested here.", "the_layer_alone_in_rev-vdW-DF2": {"copies_by_their_bonds": {"N to 3 Mo": 18}}, "known_errors": ["Against 9 binding energies of H, O and small molecules on Ru, Rh and Ir, derived from measurements, the mean absolute error was 0.33 eV (29% of the mean size) in rev-vdW-DF2, 0.49 (43%) in r²SCAN+rVV10, 0.33 (29%) in optB88-vdW and 0.29 (25%) in RPBE. In rev-vdW-DF2, all of them were too strong. RPBE's error is mostly that of NH₃ and two alkanes, which it binds too weakly or not at all. In rev-vdW-DF2, 7 differences between them of over 0.2 eV (0.61 on average) were 25% off, and 100% had the right sign. So rev-vdW-DF2 missed our pass mark (0.2 eV and 25%, with differences under 50% off and 85% right in sign). Trends between faces are barely tested. No measured case had a halogen, a precursor or a large ligand, or was on Mo or a compound.", "In all 26 whole reactions that were checked against tabulated enthalpies (of metal halides, carbonyls and RuO₄), all four methods put the way from the gaseous precursor to the film too far uphill, by a mean 1.6 to 1.9 eV a molecule (47% to 57% of the mean size). Their spread doesn't show this error, and how it's shared among the steps is unknown.", "That check is of clean faces. Among spectators only two values were checked, water's binding among O on Ru and CO's barrier to burning among O on Rh (with 0.44 of a layer, against the measured 0.5), and the mean absolute error was 0.18 eV (20% of the mean size) in rev-vdW-DF2, 0.33 (37%) in r²SCAN+rVV10, 0.18 (21%) in optB88-vdW and 0.27 (30%) in RPBE. These are too few for a pass.", "A lower arrangement may exist. A fragment that is no step's reactant has seldom had such a start.", "Of 161 random states and tops on covered faces, a search twice as long from another seed found one lower by over 0.1 eV for 29 (18%), by 1.12 eV at most, and only a higher one for 25. It found one for 1 of the 2 that had none.", "In 14 random cases with no spin in the narrower cells, VASP's r²SCAN+rVV10 gave the saddles' heights over their two ends within 0.008 eV of this program's on average (1.0% of their mean size), and 0.04 eV at worst."], "search": "The learned potential PET-MAD relaxed 56 starts, and then 32 changes to the lowest. The starts brought the free molecule down onto the layer or into a hole in it, or took its poses from the clean face, so a lower form may lie behind a barrier. Some were set aside, as two spectators came within bonding distance (15 starts); it broke up (1 start). Another learned potential relaxed the lowest again. DFT relaxed 2 of the proposed structures.", "reaction": "MoH2Cp2(g) → MoH2Cp2*", "its_energy_eV": {"covered": {"rev-vdW-DF2": -0.51, "r²SCAN+rVV10": -0.6, "optB88-vdW": -0.64, "RPBE": 0.18, "range": "0.82 eV, 170% of their mean size (0.13 eV without RPBE)", "signs": "differ, but only by RPBE's"}, "clean": {"rev-vdW-DF2": -4.55, "r²SCAN+rVV10": -5.07, "optB88-vdW": -4.32, "RPBE": -2.2}}, "rise_from_the_clean_face_eV": {"rev-vdW-DF2": 4.05, "r²SCAN+rVV10": 4.46, "optB88-vdW": 3.67, "RPBE": 2.39, "range": "2.07 eV, 57% of their mean size (0.79 eV without RPBE)", "signs": "agree"}, "entrance": "PET-MAD pressed the molecule through the layer onto the slab and lifted it off in several ways, and DFT relaxed only the highest point of the lowest one or two, with the height of its centre held and springs that keep its bonds from stretching far, which can raise it. A point whose layer then moved by over 0.8 Å is passed over, so the easiest way in may be lower. It lay 2.8 Å from the slab, and at -0.55 eV against the free molecule in rev-vdW-DF2. So no clear barrier over the gas was seen, but the potential may hide one further in.", "in_rev-vdW-DF2": {"bonded": "it lies clear of the slab", "bonded_on_the_clean_face": "Mo to 6 Mo; C to 1 Mo (×3); C to 3 Mo (×2); C to 2 Mo; H to 1 Mo (×2)", "bonds_to_the_slab_Å": "none, and the nearest contact is 3.23 Å", "own_bonds_Å": {"Mo1–C2": 2.28, "Mo1–C4": 2.33, "C2–C4": 1.43, "Mo1–C6": 2.34, "C4–C6": 1.42, "Mo1–C8": 2.28, "C6–C8": 1.43, "Mo1–C10": 2.24, "C2–C10": 1.44, "C8–C10": 1.44, "Mo1–C12": 2.27, "Mo1–C14": 2.22, "C12–C14": 1.44, "Mo1–C16": 2.27, "C14–C16": 1.44, "Mo1–C18": 2.34, "C16–C18": 1.43, "Mo1–C20": 2.34, "C12–C20": 1.43, "C18–C20": 1.42, "Mo1–H22": 1.7, "Mo1–H23": 1.7}, "bader_charge_e": -0.01, "bader_charges_e": {"Mo1": 1.28, "C2": -0.14, "C4": -0.1, "C6": -0.1, "C8": -0.14, "C10": -0.15, "C12": -0.16, "C14": -0.17, "C16": -0.17, "C18": -0.1, "C20": -0.11}, "work_function_eV": {"the_layer_alone": 2.89, "with_it": 2.96}, "wavenumbers_cm-1": "21 27 32 38 47 52 82 122 157 281 315 348 374 413 417 558 585 592 595 611 672 743 751 776 780 781 785 820 820 828 829 838 841 870 896 899 931 977 985 988 998 1033 1044 1054 1057 1092 1100 1238 1243 1323 1339 1348 1360 1402 1402 1408 1411 1849 1867 3121 3135 3138 3140 3150 3151 3157 3161 3163 3171", "to_the_nearest_spectators_Å": ["C16–H(l) 2.47", "C12–H(l) 2.63", "C14–H(l) 2.63"], "structure_Å": "Mo1 0.00 0.00 5.56; C2 1.77 -1.14 6.42; H3 2.81 -0.92 6.18; C4 1.05 -0.64 7.55; H5 1.42 0.07 8.27; C6 -0.25 -1.21 7.54; H7 -1.03 -1.00 8.27; C8 -0.37 -2.08 6.42; H9 -1.23 -2.69 6.17; C10 0.89 -2.04 5.73; H11 1.15 -2.63 4.85; C12 0.88 0.91 3.67; H13 1.94 1.05 3.51; C14 0.12 -0.28 3.36; H15 0.51 -1.18 2.91; C16 -1.27 -0.03 3.68; H17 -2.10 -0.71 3.53; C18 -1.35 1.31 4.17; H19 -2.25 1.81 4.51; C20 -0.04 1.88 4.17; H21 0.21 2.88 4.51; H22 -1.37 0.53 6.40; H23 0.55 1.37 6.40; H(l) -1.95 1.08 1.57; H(l) 0.36 2.41 1.57; H(l) 1.35 0.24 1.09"}, "notes": ["MoH2Cp2* is bound differently on the clean face (Mo to 6 Mo; C to 1 Mo (×3); C to 3 Mo (×2); C to 2 Mo; H to 1 Mo (×2)), so the two faces' values are of unlike states."], "doubts": ["Some of these results are doubtful; see the notes after them."], "notes_on_the_results": {"doubts": ["MoH2Cp2* has a pose 0.19 eV lower in rev-vdW-DF2 that counts as broken, though its Mo–H distance is only 2.47 Å, so its energy depends on where a bond is taken to end.", "In rev-vdW-DF2 1 of 2 starts of MoH2Cp2* didn't stay as they were. The lowest of those became MoHCp2* + H*, 0.19 eV below the given state, which may be short-lived.", "MoH2Cp2* on the clean face has a ring that lies on the slab, and holds its Mo by only one carbon, so it's well on the way to splitting.", "On PET-MAD 18 of 112 starts of MoH2Cp2* on the clean face broke up, so it may split as it lands. Its state is only the lowest that stayed whole."]}, "run_times": ["a search for a fragment's layers with the learned potential PET-MAD (171 atoms): 4,834 s on 16 vCPUs (Intel Xeon).", "anneals by molecular dynamics, and relaxations with a learned potential, and not DFT (135 atoms): 93 s on one shared H100.", "relaxations with a learned potential, and not DFT, 2 runs (135 to 158 atoms): 1 to 2 s each on one shared H100.", "rev-vdW-DF2 relaxation of a slab in our DFT code, 6 runs (135 to 158 atoms): 174 to 690 s each on 16 vCPUs (AMD EPYC, Intel Xeon).", "rev-vdW-DF2 single point on a slab in our DFT code, with a search for lower electronic states, 3 runs (135 atoms): 61 to 778 s each on 16 vCPUs (AMD EPYC).", "a search for a fragment's poses with the learned potential PET-MAD (122 atoms): 1,407 s on 16 vCPUs (AMD EPYC).", "a search for a fragment's poses among spectators with the learned potential PET-MAD (158 atoms): 1,322 s on 16 vCPUs (AMD EPYC).", "r²SCAN+rVV10 single point on a slab in our DFT code, with a search for lower electronic states, 3 runs (135 to 158 atoms): 365 to 662 s each on 16 vCPUs (AMD EPYC, Intel Xeon).", "optB88-vdW single point on a slab in our DFT code, with a search for lower electronic states, 3 runs (135 to 158 atoms): 78 to 195 s each on 16 vCPUs (AMD EPYC, Intel Xeon).", "RPBE single point on a slab in our DFT code, with a search for lower electronic states, 3 runs (135 to 158 atoms): 75 to 95 s each on 16 vCPUs (AMD EPYC, Intel Xeon).", "a run of our DFT code that needed more memory, 2 runs (158 atoms): 858 to 947 s each on 16 vCPUs (AMD EPYC).", "rev-vdW-DF2 single point on a slab in our DFT code, with a search for lower electronic states, 2 runs (158 atoms): 428 to 1,200 s each on 32 vCPUs (AMD EPYC, Intel Xeon).", "rev-vdW-DF2 force constants of an adsorbate by finite differences in our DFT code, 4 runs (158 atoms): 1,274 to 2,791 s each on 16 vCPUs (AMD EPYC, Intel Xeon).", "rev-vdW-DF2 relaxation with a molecule's height held in our DFT code, with the learned potential PET-MAD choosing the steps, 2 runs (158 atoms): 495 to 970 s each on 16 vCPUs (AMD EPYC, Intel Xeon)."]}